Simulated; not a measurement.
{"title": "Selective deposition: binding and first reactions of SiMe₃(NMe₂) [(dimethylamino)trimethylsilane] on chlorinated monoclinic HfO₂(-111), with 2.3 terminal Cl and 6.9 bridging Cl per nm²", "notation": "A star marks what is bound to the surface. Me is methyl and NMe₂ is dimethylamido.", "series": [{"series": "Selective deposition: SiMe₃(NMe₂) [(dimethylamino)trimethylsilane] on each surface", "what_changes": "the surface"}, {"series": "Selective deposition: each inhibitor on chlorinated monoclinic HfO₂(-111), with 2.3 terminal Cl and 6.9 bridging Cl per nm²", "what_changes": "the inhibitor"}], "method": {"slab": "The slab was cut from the bulk crystal, with 3 trilayers, of which the lowest is held. Some of the top layer's O were each exchanged for two Cl, at places that were sought with the learned potential PET-MAD and ranked in r²SCAN+rVV10. Its back has the same ending, which is held too. For this record DFT relaxed all but the 42 held atoms of the slab's 120 (Hf₃₆O₆₀Cl₂₄), in a periodic cell of 11.87 by 12.09 Å at 114° (1.31 nm²) that is 32.5 Å high.", "dft": "Plane-wave PAW DFT, with a cutoff of 540 eV (around which the plane waves fade out), the Γ point alone, Gaussian smearing of 0.01 eV and a dipole correction. Each gas is one molecule in a box, at the same cutoff. Structures were converged on r²SCAN+rVV10's own forces, to 0.03 eV/Å unless a doubt says otherwise, by our optimiser, in which a learned potential only chooses the next point. Each energy is then a single point with a search for lower electronic states, magnetic ones included. The values in HSE06-D3(BJ), optB88-vdW and rev-vdW-DF2 are such single points on r²SCAN+rVV10's structures, and not those methods' own minima or saddles. ωB97M-V was run only where r²SCAN+rVV10 gives the slab a gap of over 1.2 eV in all the states concerned.", "search_for_poses": "Poses of the whole molecule were proposed by the learned potential PET-MAD-S 1.6.0 and another learned potential, from 240 starts and by brief heating. DFT relaxed 7 of the lowest. The bound state is the lowest that stayed whole, of those and of the reactions' own starts, and a lower one may exist.", "search_for_reactions": "The sorts of reaction were chosen by rule, from the molecule's groups and the face's sites. Each was searched with the potential PET-MAD (PET-MAD-S 1.6, learned from r²SCAN without spin), with D3(BJ) added, from many docked starts at a few sites of each kind and from the lowest poses, by climbing from half-made bonds and by driving them. A second search with a learned potential proposed further paths. DFT followed the likeliest paths of the likeliest sorts, going by their tops and by how firmly their products are held. A product is its own path's, and a lower one may lie at another site. A saddle has a negative curvature in DFT, and was followed down on both sides. No barrier was searched for between the gas, the bound state and a path's own start. A lower path, or another reaction altogether, may exist.", "warnings": "The optimiser's points go through the program's interface for dynamics, which can warn of a trajectory's energy whenever the search jumps to an unrelated structure. A real change of electronic state at a given structure shows against its single point, and is then listed as a doubt.", "states": "All of these are r²SCAN+rVV10's, unless a key names another method. An atom's number is its place in the cell, and a bonded neighbour is any atom within about 1.3 times the sum of the covalent radii, which at a saddle can be a mere contact. Energies count from the surface before the step, with any arriving gas far away. An imaginary wavenumber is from DFT's curvature along a direction that the optimiser's model gave, so its size is a lower limit. A slab's gap and edges are those of the whole thin slab at its k-points, surface states and underside included, so they aren't the material's own. Where a molecule has no bound empty level, its LUMO is a state of its box. The dipole is the whole cell's, and is positive where its positive end is on top. Lists of vibrations hold the other atoms still, and so can give a smaller imaginary one. Positions are those of the molecule and the atoms that hold it, with the vacuum along +z."}, "known_errors": ["This method's transition states missed our check against measurements: r²SCAN+rVV10 put 18 of 19, mostly of small molecules on silicon and metals, lower against the gas than experiments do, and was off by 0.38 eV on average (76% of their mean size, or 3.7 decades in a rate at 250 °C), and rev-vdW-DF2 by 0.30 eV (59%). A second check judged r²SCAN+rVV10's mean errors by pass marks that we fixed beforehand. Its measurements are mostly of small molecules, and its desorptions mostly of weakly bound ones, near 200 K. The 55 free-energy barriers to desorption from metals were 22% off, mostly too high, which passes, but is no better than guessing one value for all (rev-vdW-DF2 was 30% off, mostly too low, and misses). Without Au and Ag r²SCAN+rVV10's error is 32%, which would miss. The 31 on bare oxides and graphite were 18% off, which passes (rev-vdW-DF2 was 29% off, and misses). The 20 prefactors of desorption were 1.5 decades off, mostly too high, which only just passes, but is no better than guessing one value for all. The 16 free-energy barriers to a first reaction on metals were 26% off, mostly too low, which misses (rev-vdW-DF2 was 26% off, mostly too low, and misses). The 14 free-energy barriers to a layer's decomposition on metals were 51% off, mostly too high, which misses, and is no better than guessing one value for all (rev-vdW-DF2 was 50% off, and misses). The worst was four times too high, in a perfect layer that left its fragments no free site, and 3 more layers gave no value. The 10 chances that a precursor reacts at a collision were 4.2 decades off, too high in 8, which misses, and is no better than guessing one value for all (rev-vdW-DF2 was 4.0 decades off, too high in 8, and misses). About half of those references are our estimates from the dose that saturates a face, whereas the calculation is for its best site. The 12 chances that H₂ or CH₄ reacts at a collision with a metal were 1.6 decades off, too high in 12, which passes (rev-vdW-DF2 was 1.0 decades off, too high in 10, and passes). The 43 full layers' densities were 27% off, which misses. On metals the outcome was right for 42 of 43 molecules that react on heating, and 18 of 27 that leave whole, which misses. Another 5 of its slowest cases hadn't ended. No rate was checked for a precursor of Mo, Ru or Hf, on a native oxide, or for any precursor on a layer.", "In r²SCAN+rVV10, 39 bound states moved by 0.02 eV on average (1% of the binding), and by 0.2 eV at most. The tops of 34 fastest reactions moved by 0.11 eV (11% of the barrier): four were lower by 0.1 to 0.5 eV, and three were higher, the worst by 0.8 and 1.2 eV. Once a slower reaction's top fell by 0.5 eV, which made it the fastest. Both searches share their potentials and their rules for sites, so they can miss the same path.", "Outside the rates, energies are electronic ones, extrapolated to no smearing, with no zero-point, thermal or entropy terms and no spin–orbit coupling. They hold for this slab and coverage, and the slab's size wasn't varied for this case.", "The face is one ideal slab, without steps, defects or impurities other than any that its description names, and it carries one such molecule in each cell.", "These are calculated steps on ideal slabs, and no forecast of whether or where a film grows, even where the methods agree. A rule that we built on such steps called 22 of 50 published cases of selective deposition rightly (44%), where always saying “no selectivity” gets 25."], "doubts": ["Its Cl are crowded, as close as about 3 Å, so taking one off also releases strain."], "binding": {"value": {"quantity": "adsorption energy, which is negative where it binds. With its sign turned it's the barrier to desorption, if none lies in the way of adsorption", "eV": {"r²SCAN+rVV10": -0.51, "HSE06-D3(BJ)": -0.63, "optB88-vdW": -0.66, "rev-vdW-DF2": -0.46}, "agreement": "The slab's 4 methods with dispersion agree on the sign, and span 0.20 eV, or 39% of r²SCAN+rVV10's value."}, "relaxed_poses_above_the_lowest_in_r²SCAN+rVV10_eV": "0.00, 0.00, 0.01, 0.01, 0.01, 0.02, 0.02. These are the relaxations' own energies, before any search for a lower magnetic state.", "held_by": "no bond or hydrogen bond, going by distances", "shortest_distances_Å": {"its H to the face's Cl": 2.81}, "states": {"the surface alone": {"bonded_neighbours_Å": {"Cl114": "Hf107 2.56, Hf89 2.56"}, "bader_charges_e": {"Cl114": -0.66}, "gap_eV": {"r²SCAN+rVV10": 3.65, "HSE06-D3(BJ)": 4.64}, "band_edges_from_the_vacuum_eV": {"r²SCAN+rVV10": {"highest_filled": -7.85, "lowest_empty": -4.2}, "HSE06-D3(BJ)": {"highest_filled": -8.45, "lowest_empty": -3.81}}, "dipole_e_Å": -0.02}, "the free molecule": {"bonded_neighbours_Å": {"Si121": "N135 1.73, C122 1.87, C126 1.87, C130 1.88", "H138": "C134 1.10", "H142": "C136 1.10"}, "bader_charges_e": {"Si121": 3.02, "H138": -0.01, "H142": -0.01}, "homo_lumo_gap_eV": {"r²SCAN+rVV10": 4.76, "HSE06-D3(BJ)": 5.12}}, "the bound molecule": {"bonded_neighbours_Å": {"Cl114": "Hf89 2.55, Hf107 2.55", "Si121": "N135 1.75, C126 1.87, C122 1.87, C130 1.88", "H138": "C134 1.09", "H142": "C136 1.09"}, "bader_charges_e": {"Cl114": -0.66, "Si121": 3.01, "H138": -0.01, "H142": 0.0, "sum over the atoms from the gas": 0.01}, "gap_eV": {"r²SCAN+rVV10": 1.17, "HSE06-D3(BJ)": 2.2}, "dipole_e_Å": 0.1}}, "vibrations": {"method": "r²SCAN+rVV10, harmonic, with imaginary wavenumbers written as negative", "moving_atoms": "C5H15NSi", "zero_point_energy_less_the_reactants_eV": 0.03, "wavenumbers_per_cm": [3121, 3118, 3099, 3098, 3095, 3093, 3091, 3090, 3025, 3024, 3022, 3021, 3013, 2924, 2918, 1515, 1496, 1481, 1469, 1465, 1455, 1454, 1448, 1443, 1441, 1437, 1428, 1278, 1270, 1265, 1263, 1170, 1164, 1114, 1072, 975, 859, 849, 848, 761, 742, 691, 679, 670, 668, 586, 382, 333, 332, 250, 243, 234, 218, 209, 194, 180, 160, 159, 137, 90, 79, 62, 50, 38, 18, 13]}, "positions_Å": "Hf89 7.81 5.36 14.41; Hf107 4.91 7.12 15.14; Cl114 6.59 5.85 16.59; Si121 5.48 8.74 20.47; C122 6.57 10.15 19.91; H123 6.68 10.19 18.83; H124 6.13 11.11 20.22; H125 7.57 10.09 20.35; C126 3.68 9.00 20.03; H127 3.38 10.02 20.30; H128 3.04 8.31 20.57; H129 3.50 8.88 18.96; C130 5.62 8.62 22.34; H131 5.03 7.79 22.73; H132 5.26 9.53 22.82; H133 6.65 8.47 22.66; C134 7.44 6.96 19.84; N135 6.03 7.27 19.70; C136 5.21 6.08 19.90; H137 8.06 7.83 19.62; H138 7.73 6.17 19.14; H139 7.70 6.60 20.85; H140 4.16 6.30 19.72; H141 5.31 5.67 20.92; H142 5.51 5.29 19.21"}, "reactions": [{"sort": "a swap of its NMe₂ for the face's Cl", "equation": "Cl* + SiMe₃(NMe₂) → NMe₂* + SiMe₃Cl", "reacting_bonds": {"where_the_path's_search_began": "in place of a Cl atom bonded to one Hf", "bonds_to_form": ["Si121–Cl119", "N135–Hf102"], "bonds_to_break": ["Si121–N135"], "bonds_free_to_break_or_stay": ["Cl119–Hf102"]}, "outcome": "One saddle was found on the path.", "values": [{"quantity": "barrier, from the bound molecule to the highest saddle", "eV": {"r²SCAN+rVV10": 3.0, "HSE06-D3(BJ)": 3.1, "optB88-vdW": 2.73, "rev-vdW-DF2": 2.77}, "agreement": "The slab's 4 methods with dispersion span 0.37 eV, or 12% of r²SCAN+rVV10's value."}, {"quantity": "energy of the highest saddle, from the reactants apart", "eV": {"r²SCAN+rVV10": 2.49, "HSE06-D3(BJ)": 2.46, "optB88-vdW": 2.08, "rev-vdW-DF2": 2.31}, "agreement": "The slab's 4 methods with dispersion agree on the sign, and span 0.41 eV, or 16% of r²SCAN+rVV10's value."}, {"quantity": "reaction energy with all the products on the surface, from the reactants apart", "eV": {"r²SCAN+rVV10": 0.17, "HSE06-D3(BJ)": 0.07, "optB88-vdW": -0.02, "rev-vdW-DF2": 0.17}, "agreement": "The slab's 4 methods with dispersion lie on both sides of zero, and span 0.19 eV, or 112% of r²SCAN+rVV10's value."}, {"quantity": "reaction energy with the by-product in the gas, from the reactants apart", "eV": {"r²SCAN+rVV10": 0.55, "HSE06-D3(BJ)": 0.57, "optB88-vdW": 0.48, "rev-vdW-DF2": 0.52}, "agreement": "The slab's 4 methods with dispersion agree on the sign, and span 0.09 eV, or 16% of r²SCAN+rVV10's value."}, {"quantity": "desorption energy of the by-product, which includes the surface's relaxation afterwards, with no barrier searched for", "eV": {"r²SCAN+rVV10": 0.38, "HSE06-D3(BJ)": 0.5, "optB88-vdW": 0.5, "rev-vdW-DF2": 0.35}, "agreement": "The slab's 4 methods with dispersion agree on the sign, and span 0.15 eV, or 39% of r²SCAN+rVV10's value."}], "states": [{"state": "the path's start", "is": "a minimum", "energy_eV": -0.45, "lengths_Å": {"Si121–Cl119": 4.05, "N135–Hf102": 5.24, "Si121–N135": 1.74, "Cl119–Hf102": 2.42}, "bonded_neighbours_Å": {"Hf102": "O99 1.98, O105 2.03, O92 2.07, O78 2.17, O85 2.31, Cl119 2.42, Cl110 2.72", "Cl119": "Hf102 2.42", "Si121": "N135 1.74, C122 1.87, C130 1.87, C126 1.88", "N135": "C136 1.45, C134 1.45, Si121 1.74"}, "bader_charges_e": {"Hf102": 2.66, "Cl119": -0.67, "Si121": 3.01, "N135": -1.5, "sum over the atoms from the gas": 0.02}, "gap_eV": {"r²SCAN+rVV10": 1.0, "HSE06-D3(BJ)": 2.02}, "dipole_e_Å": 0.07}, {"state": "the saddle", "is": "a saddle", "energy_eV": 2.49, "lengths_Å": {"Si121–Cl119": 2.29, "N135–Hf102": 2.29, "Si121–N135": 2.43, "Cl119–Hf102": 2.65}, "angles_deg": {"N135–Si121–Cl119": 69, "Hf102–Cl119–Si121": 102, "Si121–N135–Hf102": 109, "Cl119–Hf102–N135": 65}, "imaginary_wavenumber_per_cm": 136, "bonded_neighbours_Å": {"Hf102": "O105 2.03, O99 2.05, O92 2.10, N135 2.29, Cl119 2.65, Cl110 2.66, Cl113 3.01", "Cl119": "Si121 2.29, Hf102 2.65", "Si121": "C130 1.86, C126 1.87, C122 1.89, Cl119 2.29", "N135": "C134 1.47, C136 1.48, Hf102 2.29"}, "bader_charges_e": {"Hf102": 2.64, "Cl119": -0.74, "Si121": 2.84, "N135": -1.24}, "gap_eV": {"r²SCAN+rVV10": 2.79, "HSE06-D3(BJ)": 3.75}, "dipole_e_Å": 0.81, "other_bonds_since_the_reactants": "O78–Hf102 and O85–Hf102 parted"}, {"state": "the path's end", "is": "a minimum", "energy_eV": 0.17, "lengths_Å": {"Si121–Cl119": 2.09, "N135–Hf102": 2.03, "Si121–N135": 6.62, "Cl119–Hf102": 6.49}, "bonded_neighbours_Å": {"Hf102": "O99 2.00, O105 2.05, O92 2.06, O78 2.38, O85 2.43, N135 2.03, Cl110 2.76", "Cl119": "Si121 2.09", "Si121": "C130 1.86, C122 1.86, C126 1.86, Cl119 2.09", "N135": "C134 1.44, C136 1.45, Hf102 2.03"}, "bader_charges_e": {"Hf102": 2.62, "Cl119": -0.81, "Si121": 2.95, "N135": -1.25}, "gap_eV": {"r²SCAN+rVV10": 2.02, "HSE06-D3(BJ)": 2.97}, "dipole_e_Å": 0.51}, {"state": "the surface after the step", "is": "a minimum", "lengths_Å": {"N135–Hf102": 2.03}, "bonded_neighbours_Å": {"Hf102": "O99 2.00, O105 2.05, O92 2.06, O78 2.38, O85 2.42, N135 2.03, Cl110 2.76", "N135": "C134 1.44, C136 1.45, Hf102 2.03"}, "bader_charges_e": {"Hf102": 2.62, "N135": -1.25}, "gap_eV": {"r²SCAN+rVV10": 2.01, "HSE06-D3(BJ)": 2.96}, "band_edges_from_the_vacuum_eV": {"r²SCAN+rVV10": {"highest_filled": -5.77, "lowest_empty": -3.75}, "HSE06-D3(BJ)": {"highest_filled": -6.33, "lowest_empty": -3.37}}, "dipole_e_Å": 0.31}, {"state": "the leaving gas", "is": "a molecule of SiC₃H₉Cl", "lengths_Å": {"Si121–Cl119": 2.08}, "bonded_neighbours_Å": {"Cl119": "Si121 2.08", "Si121": "C122 1.86, C130 1.86, C126 1.86, Cl119 2.08"}, "bader_charges_e": {"Cl119": -0.81, "Si121": 2.95}, "homo_lumo_gap_eV": {"r²SCAN+rVV10": 7.08, "HSE06-D3(BJ)": 7.34}}], "vibrations_at_its_top": {"method": "r²SCAN+rVV10, harmonic, with imaginary wavenumbers written as negative", "moving_atoms": "C5H15ClNSi", "zero_point_energy_less_the_reactants_eV": 0.11, "wavenumbers_per_cm": [3169, 3147, 3142, 3135, 3118, 3110, 3099, 3091, 3084, 3034, 3024, 3022, 3019, 3010, 2988, 1528, 1501, 1496, 1482, 1470, 1464, 1458, 1450, 1447, 1443, 1436, 1428, 1281, 1267, 1265, 1229, 1151, 1119, 1096, 1038, 895, 865, 859, 841, 788, 766, 688, 675, 653, 626, 500, 456, 379, 353, 330, 308, 305, 292, 290, 282, 267, 239, 219, 204, 191, 172, 166, 132, 116, 105, 79, 66, 49, -139]}, "positions_Å": {"the saddle": "O92 0.83 7.35 14.83; O99 -1.56 8.81 15.22; Hf102 -0.84 7.11 16.08; O105 -1.97 5.57 15.38; Cl110 0.64 4.91 16.35; Cl113 0.92 9.47 16.73; Cl119 -2.95 7.66 17.58; Si121 -1.97 8.34 19.53; C122 -3.57 9.27 19.90; H123 -3.47 9.80 20.85; H124 -3.84 10.01 19.13; H125 -4.42 8.58 19.99; C126 -1.91 7.26 21.06; H127 -0.98 6.75 21.29; H128 -2.72 6.53 21.07; H129 -2.11 7.97 21.87; C130 -0.69 9.70 19.57; H131 0.35 9.39 19.51; H132 -0.85 10.18 20.54; H133 -0.87 10.47 18.81; C134 0.80 6.86 18.98; N135 -0.51 6.81 18.33; C136 -1.10 5.50 18.71; H137 1.35 7.75 18.70; H138 1.41 5.99 18.74; H139 0.68 6.87 20.07; H140 -0.44 4.67 18.47; H141 -2.06 5.34 18.23; H142 -1.26 5.45 19.79", "the surface after the step": "O78 -1.12 6.49 12.89; O85 -3.25 7.35 14.20; O92 0.86 7.40 14.57; O99 -1.53 8.98 14.86; Hf102 -1.07 7.06 15.20; O105 -2.17 5.33 15.24; Cl110 0.45 5.02 16.25; C134 -0.27 7.24 18.35; N135 -1.17 7.28 17.22; C136 -2.54 7.21 17.68; H137 0.77 7.23 18.03; H138 -0.45 6.34 18.96; H139 -0.42 8.11 19.00; H140 -2.76 6.27 18.20; H141 -3.25 7.28 16.85; H142 -2.79 8.05 18.35"}}], "rates": {"about": "Rates are by transition-state theory, from each named method's energies on r²SCAN+rVV10's structures, with a value for each temperature. The spread is the range of the methods' logarithms. rev-vdW-DF2 and optB88-vdW are close kin, so their agreement shows little. Gases are ideal, with their translation, rigid rotation, symmetry number and spin. Calculated vibrations are r²SCAN+rVV10's harmonic ones, of the whole molecule and of the surface's light atoms that it engages. A small imaginary one counts as real, and any under 50 cm⁻¹ is raised to that. Every site is taken to cover 0.2 nm², to match the calculated one, to ignore its neighbours and to trap each molecule that strikes it while it's empty. Desorption follows from that by detailed balance. “At once” marks a constant over kT/h, about 10¹³ s⁻¹, where this theory fails and no spread is given. A reaction's rate is how fast an unreacted site is converted for good, if that were its only reaction. A product can fall back until its by-product leaves, or until a further step uses it up, which is assumed to take a second. Only the time that a site spends unreacted is counted, so a rate can exceed that step's. The rate includes the wait for a molecule, so it can't exceed the collisions, and methods that all reach that limit may still differ on the barrier. Tunnelling, other conformers and a weakly bound molecule's free gliding are left out, so the spread isn't the whole error. These are single steps on an ideal face, and not rates of growth.", "celsius": [150, 250, 350, 450], "gas_pressure_Pa": 10, "log10_collisions_with_a_site_per_second": [4.4, 4.3, 4.3, 4.3], "the_whole_molecule": {"vibrations": "calculated", "entropy_of_adsorption_J_per_mol_K_at_250_C_and_1_bar": -175, "desorption": {"log10_rate_constant_per_second": {"r²SCAN+rVV10": [12.5, "at once", "at once", "at once"], "rev-vdW-DF2": ["at once", "at once", "at once", "at once"], "optB88-vdW": [10.7, 12.0, 12.8, "at once"], "HSE06-D3(BJ)": [11.0, 12.2, 13.0, "at once"]}}, "log10_share_of_sites_taken_if_it_did_not_react": {"r²SCAN+rVV10": [-8.2, -9.1, -9.8, -10.2], "rev-vdW-DF2": [-8.7, -9.6, -10.2, -10.5], "optB88-vdW": [-6.4, -7.7, -8.5, -9.2], "HSE06-D3(BJ)": [-6.7, -7.9, -8.7, -9.3], "spread": [2.3, 1.9, 1.7, 1.3]}}, "reactions": [{"equation": "Cl* + SiMe₃(NMe₂) → NMe₂* + SiMe₃Cl", "vibrations": "calculated", "over_its_transition_state_from_the_bound_molecule": {"log10_prefactor_per_second_at_250_C": 9.8, "arrhenius_activation_energy_eV_at_250_C": {"r²SCAN+rVV10": 3.03, "rev-vdW-DF2": 2.8, "optB88-vdW": 2.77, "HSE06-D3(BJ)": 3.13}, "log10_rate_constant_per_second": {"r²SCAN+rVV10": [-26.3, -19.4, -14.7, -11.4], "rev-vdW-DF2": [-23.6, -17.2, -12.9, -9.7], "optB88-vdW": [-23.2, -16.9, -12.6, -9.5], "HSE06-D3(BJ)": [-27.5, -20.4, -15.6, -12.1], "spread": [4.3, 3.5, 3.0, 2.6]}}, "log10_reverse_rate_constant_per_second": {"r²SCAN+rVV10": [-18.3, -12.9, -9.3, -6.6], "rev-vdW-DF2": [-16.0, -11.1, -7.7, -5.3], "optB88-vdW": [-15.6, -10.7, -7.4, -5.1], "HSE06-D3(BJ)": [-19.2, -13.6, -9.9, -7.2], "spread": [3.6, 2.9, 2.5, 2.1]}, "desorption_of_its_by_product": {"log10_rate_constant_per_second": {"r²SCAN+rVV10": [12.5, "at once", "at once", "at once"], "rev-vdW-DF2": [12.8, "at once", "at once", "at once"], "optB88-vdW": [11.0, 11.9, 12.5, 12.9], "HSE06-D3(BJ)": [11.0, 11.9, 12.5, 12.9], "spread": [1.8, null, null, null]}}, "log10_chance_that_a_colliding_molecule_reacts_before_it_leaves": {"r²SCAN+rVV10": [-38.9, -32.9, -28.8, -25.8], "rev-vdW-DF2": [-36.7, -31.1, -27.3, -24.5], "optB88-vdW": [-33.9, -28.9, -25.4, -22.9], "HSE06-D3(BJ)": [-38.5, -32.6, -28.6, -25.6], "spread": [5.0, 4.0, 3.4, 2.9]}, "log10_rate_per_site_per_second": {"r²SCAN+rVV10": [-34.5, -28.6, -24.5, -21.6], "rev-vdW-DF2": [-32.3, -26.8, -23.0, -20.3], "optB88-vdW": [-29.5, -24.6, -21.2, -18.7], "HSE06-D3(BJ)": [-34.2, -28.3, -24.3, -21.4], "spread": [5.0, 4.0, 3.3, 2.9]}}]}, "run_times": ["placing of the adsorbate's starts, by geometry alone: 4 s on 4 vCPUs (AMD EPYC).", "relaxations with a learned potential, and not DFT, 2 runs (142 atoms): 2 to 54 s each on one shared H100.", "anneals by molecular dynamics, and relaxations with a learned potential, and not DFT, 2 runs (128 to 142 atoms): 21 to 41 s each on one shared H100.", "search for poses with the learned potential PET-MAD-S 1.6.0 and D3 (142 atoms): 2,238 s on 16 vCPUs (AMD EPYC).", "r²SCAN+rVV10 relaxation, with the learned potential PET-MAD choosing the steps, 11 runs (120 to 142 atoms): 53 to 426 s each on 16 vCPUs (AMD EPYC, Intel Xeon).", "r²SCAN+rVV10 single point, with a search for lower electronic states, 8 runs (120 to 142 atoms): 128 to 524 s each on 16 vCPUs (AMD EPYC, Intel Xeon).", "r²SCAN+rVV10 relaxation of a molecule in the DFT code, with the learned potential PET-MAD choosing the steps, 2 runs (14 to 22 atoms): 37 to 66 s each on 8 vCPUs (AMD EPYC, Intel Xeon).", "r²SCAN+rVV10 single point of a molecule in the DFT code, with a search for lower electronic states, 2 runs (14 to 22 atoms): 38 to 82 s each on 8 vCPUs (AMD EPYC, Intel Xeon).", "search for the step's paths with the learned potential PET-MAD and D3(BJ) (142 atoms): 3,515 s on 16 vCPUs (Intel Xeon).", "first guesses at the step's saddles with the learned potential PET-MAD and D3(BJ) (142 atoms): 545 s on 16 vCPUs (AMD EPYC).", "searches for saddles and their ends with a learned potential, and not DFT, 3 runs (142 atoms): 18 to 158 s each on one shared H100.", "turning groups about their bonds, with no energies: 4 s on 4 vCPUs (AMD EPYC).", "checks of the proposed structures with the learned potential PET-MAD and D3(BJ) (142 atoms): 260 s on 8 vCPUs (AMD EPYC).", "r²SCAN+rVV10 search for saddles and their ends in the DFT code, with the learned potential PET-MAD choosing the steps (142 atoms): 952 s on 32 vCPUs (AMD EPYC).", "rev-vdW-DF2 single point of a molecule in the DFT code, with a search for lower electronic states, 2 runs (14 to 22 atoms): 22 to 74 s each on 8 vCPUs (AMD EPYC, Intel Xeon).", "optB88-vdW single point of a molecule in the DFT code, with a search for lower electronic states, 2 runs (14 to 22 atoms): 22 to 68 s each on 8 vCPUs (AMD EPYC, Intel Xeon).", "HSE06-D3(BJ) single point of a molecule in the DFT code, with a search for lower electronic states (22 atoms): 11 s on one H200.", "HSE06-D3(BJ) single point of a molecule in the DFT code, with a search for lower electronic states (14 atoms): 89 s on 8 vCPUs (Intel Xeon).", "rev-vdW-DF2 single point, with a search for lower electronic states, 2 runs (120 to 142 atoms): 136 to 310 s each on 16 vCPUs (AMD EPYC, Intel Xeon).", "optB88-vdW single point, with a search for lower electronic states, 2 runs (120 to 142 atoms): 162 to 362 s each on 16 vCPUs (Intel Xeon).", "HSE06-D3(BJ) single point, with a search for lower electronic states, 2 runs (120 to 142 atoms): 609 to 2,040 s each on 16 vCPUs (AMD EPYC, Intel Xeon).", "rev-vdW-DF2 single points on 4 structures in the DFT code, with a search for lower electronic states (142 atoms): 870 s on 16 vCPUs (Intel Xeon).", "optB88-vdW single points on 4 structures in the DFT code, with a search for lower electronic states (142 atoms): 371 s on 16 vCPUs (AMD EPYC).", "HSE06-D3(BJ) single points on 4 structures in the DFT code, with a search for lower electronic states (142 atoms): 3,067 s on 16 vCPUs (AMD EPYC).", "r²SCAN+rVV10 force constants by finite differences in the DFT code, 8 runs (120 to 142 atoms): 292 to 3,722 s each on 16 vCPUs (AMD EPYC, Intel Xeon).", "r²SCAN+rVV10 force constants by finite differences in the DFT code, 2 runs (14 to 22 atoms): 930 to 1,327 s each on 8 vCPUs (AMD EPYC, Intel Xeon)."]}